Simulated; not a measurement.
{"formula": "PtCu6Au3", "space_group": "P2_1/m", "property": "plasma frequency and Fermi velocity", "method": {"name": "r²SCAN", "program": "The DFT code and BoltzTraP2 26.3.1", "known_error": "In our tests on 28 metals, its plasma frequencies missed the measured ones by 13% in the median and were mostly too high, most of all in the magnets Fe and FeSn, at 1.7 and 2.6 times the measured."}, "notes": ["BoltzTraP2 interpolated the bands from 11802 irreducible k-points. The sums over the Fermi surface are at 300 K, without spin–orbit coupling. The plasma frequency is Drude's, unscreened. All electrons are taken to have one mean free path λ, which isn't calculated. Correlations that make electrons heavier are left out."], "structure": {"cell": {"a": 7.141, "b": 4.41, "c": 9.395, "beta": 111.55}, "sites": [["Pt", "2e", 0.1131, 0.25, 0.0741], ["Cu", "2e", 0.1161, 0.25, 0.5742], ["Cu", "2e", 0.3113, 0.25, 0.3686], ["Cu", "2e", 0.5019, 0.25, 0.1794], ["Cu", "2e", 0.5106, 0.25, 0.6727], ["Cu", "2e", 0.7146, 0.25, 0.964], ["Cu", "2e", 0.9011, 0.25, 0.7761], ["Au", "2e", 0.3273, 0.25, 0.877], ["Au", "2e", 0.7044, 0.25, 0.4791], ["Au", "2e", 0.9157, 0.25, 0.2781]], "relaxed_in": "r²SCAN", "starting_structure": "a calculated one from the Alexandria database"}, "values": {"plasma_frequency_eV": 6.09, "rms_fermi_velocity_1e5_m_per_s": 8.28, "resistivity_times_mean_free_path_1e-16_ohm_m2": 11.4, "lowest_plasma_frequency_eV": 5.46, "highest_plasma_frequency_eV": 6.56, "resistivity_times_mean_free_path_along_best_axis_1e-16_ohm_m2": 9.88, "resistivity_times_mean_free_path_along_worst_axis_1e-16_ohm_m2": 14.3}, "ground_state": {"method": "r²SCAN", "program": "dft", "energy_above_hull_meV_per_atom": 27, "magnetic_order": "none"}, "notes_on_the_results": {"notes": ["The plasma frequency is 6.56 eV along b, 6.20 at 20° from [101] and 5.46 at 3° from [10−1], with a root mean square of 6.09. On their own k-mesh, these sums have 0.28 states per eV and atom at the Fermi level.", "The resistivity times λ is 9.88 × 10⁻¹⁶ Ω m² along b, 10.9 at 21° from [101] and 14.3 at 4° from [10−1], with a harmonic mean of 11.4."]}, "run_times": {"this_property": ["r²SCAN single point with band energies, 49 runs (20 atoms, 180 k-points): from 50 s (bands at 198 k-points) to 2.4 min (bands at 423 k-points) on 16 vCPUs, summing to 78 min.", "BoltzTraP2, band interpolation and Boltzmann transport, 4 runs (20 atoms, 11 bands): from 9 s (80 irreducible k-points) to 18 s (1,492 irreducible k-points) on 4 vCPUs (Intel Xeon), summing to 50 s.", "BoltzTraP2, band interpolation and Boltzmann transport, 2 runs (20 atoms, 11 bands): 46 s (4,230 irreducible k-points) and 7.3 min (11,802 irreducible k-points) on 32 vCPUs (Intel Xeon).", "Together these used 25 vCPU-hours."]}}